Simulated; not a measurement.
{"molecule": "AsCl2(NEt2)", "what": "The cross section and rate for the ionisation of dichloro(diethylamino)arsine by electrons, with its polarisability, in the gas", "formula": "C4H10AsCl2N", "ligands": {"NEt2": "diethylamido"}, "about": "Each species is calculated as one molecule in vacuum, in its lowest form found. Molecules are chosen to fill series, and some have never been made.", "series": ["The ions of MCl2(NEt2), in the gas", "The ions of As(NEt2)X2, in the gas", "The ions of AsCl2X, in the gas"], "method": {"structure": "The lowest form found of the neutral, a singlet, from starts that the learned potential OrbMol-v2 proposed. It was relaxed in ωB97X-D3(BJ), in PySCF.", "cross_section": "The binary-encounter-Bethe (BEB) model of Kim and Rudd (Phys. Rev. A 50, 3954), a formula with no fitted constant, on the binding and kinetic energies of Hartree–Fock orbitals from PySCF 2.15.1. Those are in def2-TZVP. The level with the largest share (96%) of the orbital that ωB97X-D3(BJ)'s ion lacks is moved to ωB97M-V's vertical ionisation energy, as is any that lies above that, and the others keep Hartree–Fock's energies, which are often too deep. The rates depend strongly on those levels, so they're rougher than the peak. It's the total over all the ions that a collision gives, but leaves out excitation followed by autoionisation. Orbitals of like energies are listed together. Atoms beyond Ne have that basis uncontracted, and SBKJC core potentials, after Huo and Kim (Chem. Phys. Lett. 319, 576). Ionisation from those cores is left out.", "on_G₀W₀'s_levels": "The same sum, on ωB97X-D3(BJ)'s orbitals in that basis, with their binding energies from PySCF's G₀W₀ (density-fitted, by analytic continuation), and with no level moved. Each estimates a band of the photoelectron spectrum, without spin–orbit coupling, though beyond about 20 eV a real band often breaks up into satellites. Levels that DFT puts deeper than 40 eV only keep DFT's energies, and are marked so. A level's make-up is Löwdin's, in the free atoms' orbitals.", "dipole_and_polarisability": "ωB97M-V without its VV10 term, in PySCF, with all electrons in x2c-TZVPPall and diffuse functions. The polarisability is the electronic part alone, from the dipole in small static fields."}, "checks_against_measurements": ["On 13 measured peak cross sections of main-group molecules (etchants, CO2 and halides of Si, Ga, Ge and Sn), BEB on Hartree–Fock's levels is off by a mean of 1.54 Å² (20.6%), and it misses the limits that were set beforehand (20% in values, 50% in their differences, and 85% of those with the right sign). Its mean signed error is -9.8%, and its largest is 3.71 Å². Its differences between related molecules are 38% off, and 10 of the 11 that are clearly not zero have the right sign. On those 13, BEB on G₀W₀'s levels is off by 22.7%, and misses the limits too. On 7 more (alcohols, oxides of nitrogen and C2H2), which are too few to judge, the two are off by 12.5% and 20.6%, or 16.1% and 19.5% with a rough value for SiMe4.", "The rates, and the cross sections away from the peak, aren't checked.", "On 240 measured photoelectron bands up to 20 eV, of 50 small closed-shell molecules with no metal (matched in order), G₀W₀ is off by a mean of 0.24 eV (1.6%) and at most 1.0 eV, which passes the limit of 3% that was set beforehand. On 58 measured first bands of closed shells, many with heavy atoms, G₀W₀ is off by a mean of 0.15 eV (1.3%) and at most 0.5 eV, which passes the limit of 3% that was set beforehand. Radicals' aren't checked.", "On 16 measured polarisabilities (of hydrides, halides, three metallocenes and OsO4), ωB97M-V is off by a mean of 0.31 Å³ (3.6%), which passes the limit of 6% that was set beforehand, as do its trends. It had no case like this one, so this counts as unchecked."], "vertical_ionisation_energy_eV": {"ωB97M-V": 8.87, "PBE0-D3(BJ)": 8.7, "r²SCAN-D4": 8.58, "B2GP-PLYP-D3(BJ)": 8.88, "CCSD(T)": 8.96}, "Hartree–Fock_orbitals_[binding_eV,kinetic_eV,electrons]": [[10.3, 41.8, 2, "moved to the ionisation energy"], [10.6, 24.3, 2], [11.9, 24.8, 2], [12.5, 25.8, 4], [13.1, 27.4, 2], [13.7, 27.9, 4], [14.1, 28.8, 2], [14.4, 29.3, 2], [14.7, 24.3, 2], [14.9, 27.3, 2], [16.0, 28.1, 4], [16.3, 32.9, 2], [17.9, 23.2, 2], [18.1, 27.6, 2], [20.5, 29.8, 2], [22.7, 28.5, 2], [23.9, 35.0, 2], [27.0, 36.3, 2], [28.3, 36.6, 2], [29.0, 14.8, 2], [30.1, 14.7, 2], [33.6, 43.0, 2], [306.1, 435.9, 8], [423.9, 601.9, 2]], "BEB_cross_section_Å²": {"10 eV": 0.168, "12 eV": 0.667, "15 eV": 2.62, "20 eV": 7.52, "30 eV": 14.7, "50 eV": 20.7, "70 eV": 21.9, "100 eV": 21.3, "200 eV": 16.7, "500 eV": 9.68, "1000 eV": 5.83}, "its_peak": {"eV": 73, "Å²": 21.9}, "BEB_rate_coefficient_for_Maxwellian_electrons_m³_per_s": {"kT = 2 eV": {"value": 4.6e-16, "with_the_methods'_highest_and_lowest_ionisation_energies": [4.5e-16, 5.1e-16]}, "kT = 3 eV": {"value": 3.9e-15, "with_the_methods'_highest_and_lowest_ionisation_energies": [3.8e-15, 4.1e-15]}, "kT = 5 eV": {"value": 2.7e-14, "with_the_methods'_highest_and_lowest_ionisation_energies": [2.7e-14, 2.7e-14]}, "kT = 10 eV": {"value": 1.5e-13, "with_the_methods'_highest_and_lowest_ionisation_energies": [1.5e-13, 1.5e-13]}}, "on_G₀W₀'s_levels": {"G₀W₀_levels_[binding_eV,kinetic_eV,electrons,make-up]": [[9.2, 43.2, 2, "62% N 2p"], [10.2, 25.3, 2, "47% Cl 3p, 27% As 4p"], [11.1, 25.0, 2, "99% Cl 3p"], [11.6, 26.0, 4, "83% Cl 3p"], [12.3, 28.1, 2, "33% Cl 3p, 32% C 2p"], [12.9, 27.3, 2, "38% Cl 3p, 26% C 2p"], [12.9, 29.2, 2, "42% C 2p, 36% H 1s"], [13.4, 30.0, 4, "51% C 2p, 24% H 1s"], [13.8, 24.1, 2, "47% Cl 3p"], [14.0, 27.2, 2, "45% C 2p, 30% H 1s"], [14.9, 28.5, 4, "55% C 2p, 23% H 1s"], [14.9, 33.2, 2, "53% C 2p, 21% N 2p"], [16.6, 26.0, 4, "48% C 2p"], [18.6, 33.2, 2, "31% C 2p, 26% H 1s"], [20.2, 26.9, 2, "25% As 4s"], [21.4, 35.9, 2, "35% C 2s, 30% H 1s"], [23.6, 36.5, 2, "40% C 2s, 23% H 1s"], [24.4, 14.9, 2, "90% Cl 3s"], [24.7, 37.6, 2, "57% C 2s, 25% H 1s"], [25.6, 15.6, 2, "68% Cl 3s"], [28.5, 42.5, 2, "41% N 2s, 23% C 2s"], [280.2, 435.5, 8, "99% C 1s", "DFT's"], [392.7, 601.4, 2, "100% N 1s", "DFT's"]], "BEB_cross_section_Å²": {"10 eV": 0.104, "12 eV": 0.842, "15 eV": 3.56, "20 eV": 9.29, "30 eV": 17.3, "50 eV": 23.6, "70 eV": 24.7, "100 eV": 23.7, "200 eV": 18.4, "500 eV": 10.6, "1000 eV": 6.36}, "its_peak": {"eV": 70, "Å²": 24.7}, "BEB_rate_coefficient_for_Maxwellian_electrons_m³_per_s": {"kT = 2 eV": 5.7e-16, "kT = 3 eV": 4.9e-15, "kT = 5 eV": 3.3e-14, "kT = 10 eV": 1.7e-13}, "agreement": "Its first level, at 9.21 eV, is 4% above ωB97M-V's vertical ionisation energy. Its peak is 13% above that on Hartree–Fock's levels, and its rate at kT = 3 eV is 25% above theirs."}, "in_ωB97M-V": {"dipole_moment_D": 3.39, "mean_polarisability_Å³": 17.6}, "atoms_in_ωB97X-D3(BJ)_Å": "As 0.000 0.000 0.000; Cl 1.230 -0.907 -1.550; Cl -0.960 1.486 -1.317; C -2.427 -3.196 -0.910; C -1.993 -1.742 -1.053; N -1.272 -1.255 0.122; C -1.981 -1.264 1.405; C -3.282 -0.463 1.422; H -1.562 -3.839 -0.683; H -3.176 -3.331 -0.115; H -2.880 -3.545 -1.851; H -1.318 -1.645 -1.916; H -2.865 -1.097 -1.265; H -2.172 -2.310 1.696; H -1.291 -0.864 2.168; H -4.034 -0.893 0.742; H -3.106 0.580 1.115; H -3.714 -0.459 2.435", "run_times": ["ωB97X-D3(BJ) relaxations of a neutral species, with its vibrations, and its single points in four functionals and with spin–orbit coupling, and its ions at that structure, its Hartree–Fock orbitals and its dipole in small fields, in PySCF (18 atoms): 1,849 s on 8 vCPUs (AMD EPYC).", "ωB97X-D3(BJ) single points of a neutral and its cation, with the neutral's Hartree–Fock orbitals and G0W0 levels, in PySCF (18 atoms): 413 s on 8 vCPUs (AMD EPYC)."]}